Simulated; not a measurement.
{"formula": "CaVF4", "space_group": "I4_1md", "property": "magnetic ground state among collinear orders", "method": {"name": "r²SCAN+U (U = 1 eV on V)", "program": "dft", "known_error": "On oxides and halides with a U in our tests, it told rightly whether a magnet has a net moment or is an antiferromagnet in 158 of 184, missed measured ordered moments by 0.3 μB on average, and gave an order to 10 of 11 that really have none. Its competing phases and elements may have used one too. Put on one zero, their energies agreed within 0.13 meV per atom in nine of ten, but about one magnetic run in fifty ended in another state."}, "notes": ["The moments are spins alone, and a site's is that within a sphere whose radius is about 0.4 of its atom's shortest bond.", "In our tests on five chlorides and bromides, the gap in r²SCAN with a U was up to 1.5 eV too narrow. We have tested no fluoride, whose gap may be several eV too narrow."], "caution": "Some of these results are doubtful; see the notes after them.", "values": {"magnetic_order": "ferromagnetic", "kind_of_order_is_decided_in_this_method": false, "net_moment_μB_per_formula_unit": 3.0, "magnetisation_T": 0.41, "site_moments_μB": {"V": 2.28}, "list_of_orders": [{"order": "parallel spins", "energy_meV_per_magnetic_atom": 0}, {"order": "spins opposed in 1/4 of the V–V pairs at 3.92 Å and half at 6.04 Å", "energy_meV_per_magnetic_atom": 0.2}, {"order": "spins opposed in half of the V–V pairs at 3.92 Å and half at 6.04 Å", "energy_meV_per_magnetic_atom": 0.4}, {"order": "spins opposed in half of the V–V pairs at 3.92 Å and all at 6.04 Å", "energy_meV_per_magnetic_atom": 0.5}, {"order": "spins opposed in all of the V–V pairs at 3.92 Å and none at 6.04 Å", "energy_meV_per_magnetic_atom": 0.9}]}, "structure": {"cell": {"a": 7.058, "c": 6.789}, "sites": [["Ca", "4a", 0, 0, 0], ["V", "4a", 0, 0, 0.4988], ["F", "8b", 0, 0.1893, 0.2655], ["F", "8b", 0, 0.1988, 0.736]], "relaxed_in": "r²SCAN+U (U = 1 eV on V)", "starting_structure": "a calculated one from the Alexandria database"}, "ground_state": {"method": "r²SCAN+U", "program": "dft", "energy_above_hull_meV_per_atom": 55}, "notes_on_the_results": {"notes": ["By their coarse meshes of k-points, the list's energies can be several meV off.", "The lowest orders that were compared lie within 1 meV per magnetic atom of each other, so in this method the crystal would order only below about 10 K, if at all, unless other pairs of spins couple more strongly.", "The crystal's relaxation began in space group Fdd2 with 12 atoms in the primitive cell, and ended within 0.03 Å of the higher symmetry of space group I4_1md.", "The magnetic order is undecided, since the lowest states are too close to rank with confidence. One of them has opposed spins and no net moment, and the values are for another.", "This is the lowest state found from seven collinear starts. The list's distances and energies, per V, are from rougher runs with fewer k-points, on the structure relaxed from parallel spins. With the two compared states relaxed and with the full k-points, the best other state lies 0.2 meV per V higher. The gap depends on the order: in r²SCAN+U and on the same k-points, another state, with opposed spins and no net moment, has a gap that is 0.20 eV wider. In the rougher runs, an opposed order at +0.9 meV per V has a gap in r²SCAN+U that is 0.37 eV wider than parallel spins'. The list leaves out further states, from +0.7 up."]}}